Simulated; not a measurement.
{"formula": "TlAsI4", "space_group": "C2/c", "property": "relaxed structure and formation energy", "method": {"name": "r²SCAN+rVV10", "program": "our DFT code"}, "notes": ["The values with spin–orbit coupling rest on a further run, with no atom moved. All the others leave it out. In our tests on six compounds, our DFT code and VASP differed by 0.01 eV per atom on average in the coupling's effect on the formation energy.", "The hull is built from a list of measured and predicted phases of these elements, in the same method. Most of those were relaxed by a learned potential and then loosely by DFT, which in a few left the potential's cell as it was.", "Without spin–orbit coupling, which lowers free atoms of Tl, Pb, Bi and Po, the cohesive energy is too high.", "A label such as I1 counts that element's sites, in the structure's order.", "The formation energy is relative to hcp Tl, grey As and solid I₂.", "Our list of phases has no other structure of this formula, so none was compared.", "Without spin–orbit coupling, the gap in r²SCAN+rVV10 of a halide of Tl or Pb is typically about 10% too narrow.", "With spin–orbit coupling a gap in r²SCAN+rVV10 is usually too narrow, so it needn't be nearer the real one than the gap without."], "values": {"formation_energy_eV_per_atom": -0.298, "energy_above_hull_meV_per_atom": 82, "cohesive_energy_eV_per_atom": 2.17, "band_gap_eV": 1.97, "gap_is_direct": false, "least_direct_gap_eV": 2.02, "density_g_per_cm3": 4.54, "volume_Å3_per_atom": 47.98, "magnetic_order": "none", "formation_energy_with_spin_orbit_eV_per_atom": -0.264, "band_gap_with_spin_orbit_eV": 1.77, "least_direct_gap_with_spin_orbit_eV": 1.77, "dimensions_of_bonding": 3, "is_polar": false, "nearest_neighbours_Å": {"As–I": 2.76, "Tl–I": 3.37}, "neighbours": {"Tl": "6 I (2 at 3.37, 2 at 3.53 and 2 at 3.54 Å)", "As": "6 I (2 at 2.76, 2 at 2.89 and 2 at 3.00 Å) [AsI₆ octahedron, angles 86 to 96°]", "I1": "2 As at 2.89 and 3.00 Å (94° apart) and 1 Tl at 3.54 Å", "I2": "1 As at 2.76 Å and 2 Tl at 3.37 and 3.53 Å"}, "lowest_mixture_of_other_formulas": [{"formula": "Tl3As2I9", "space_group": "P2_1/c", "share_of_atoms": 0.778, "formation_energy_eV_per_atom": -0.431, "structure_is_by_analogy": true}, {"formula": "AsI3", "space_group": "R-3", "share_of_atoms": 0.222, "formation_energy_eV_per_atom": -0.198, "structure_is_from": "the Materials Project"}], "energy_above_that_mixture_meV_per_atom": 82}, "structure": {"cell": {"a": 10.82, "b": 15.517, "c": 7.337, "beta": 110.8}, "sites": [["Tl", "4e", 0, 0.2517, 0.25], ["As", "4e", 0, 0.9271, 0.25], ["I", "8f", 0.1608, 0.0669, 0.1601], ["I", "8f", 0.1746, 0.1956, 0.7136]], "relaxed_in": "r²SCAN+rVV10", "before_relaxation": {"source": "a calculated one from the Alexandria database", "space_group": "C2/c", "cell": {"a": 10.703, "b": 16.36, "c": 7.546, "beta": 105.29}, "sites": [["Tl", "4e", 0, 0.234, 0.25], ["As", "4e", 0, 0.9292, 0.25], ["I", "8f", 0.1578, 0.063, 0.1287], ["I", "8f", 0.1727, 0.1879, 0.6897]]}}, "notes_on_the_results": {"notes": ["DFT reaches this structure both by itself and after a learned potential has taken the relaxation's first steps. No distortion of lower symmetry was looked for, except any that an order of spins or orbitals brings, so the crystal may be unstable against one.", "Through its 6 I, Tl shares edges with 2 Tl and 3 As, and corners with 2 As. Through its 6 I, As shares edges with 3 Tl and 2 As, and corners with 2 Tl.", "No moments survive from a start with parallel spins.", "The band gap is indirect, from Γ to the zone-boundary point k = (0, 1, 0). The least direct gap lies at the zone-boundary point k = (0, 1, 0). Here k is in the reciprocal axes of the conventional cell."], "on_the_method": {"known_error": "On compounds with a large volume per atom in our tests, it missed measured formation enthalpies by 0.06 eV per atom and volumes by 1.7% on average. Its competing phases and elements may have used any of our builds. Put on one zero, their energies agreed within 0.13 meV per atom in nine of ten, but about one magnetic run in fifty ended in another state."}}, "run_times": {"relaxation_and_ground_state": ["The learned potential PET-MAD, first guess at the structure, which DFT may not use (12 atoms): 14 s on 4 vCPUs (AMD EPYC).", "Our DFT code, r²SCAN+rVV10 single point (12 atoms, 24 k-points, spin-polarised): 17 s on 16 vCPUs (Intel Xeon).", "Our DFT code, r²SCAN+rVV10 single point, 2 runs (12 atoms): 14 s (12 k-points) and 38 s (16 k-points, spin-polarised) on 4 vCPUs (Intel Xeon).", "Our DFT code, r²SCAN+rVV10 relaxation, 4 runs (12 atoms): from 14 s (12 k-points, 6 steps) to 25 s (24 k-points, 10 steps) on 16 vCPUs (Intel Xeon), summing to 75 s.", "Our DFT code, r²SCAN+rVV10 single point with band energies, 2 runs (12 atoms, 3×3×3 k-mesh): 7 s (bands at 19 k-points) and 13 s (bands at 63 k-points) on 16 vCPUs.", "Our DFT code, r²SCAN+rVV10+SOC single point with band energies, 2 runs (12 atoms, 12 k-points): 11 s (with a search for the band edges over many further k-points) and 18 s (bands at 10 k-points) on 16 vCPUs.", "Together these used 42 vCPU-minutes."]}}